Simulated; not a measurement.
{"property": "binding energies and charge levels of a defect pair", "host": "zinc-blende GaP", "formula": "GaP", "space_group": "F-43m", "defect": "S on a site of P next to a vacancy of P", "symbol": "S_P–v_P", "method": "The defects' values and the gaps are calculated by DFT, and not measured. The main ones are the hybrid HSE06's, with r²SCAN's beside them where those were obtained. The program is the DFT code, a plane-wave PAW code, at 420 eV, with one mean-value k-point in each supercell. In every functional the cell is held at r²SCAN's lattice, and the host's sites and the distances between them are r²SCAN's. At each charge r²SCAN relaxed many starts in the small cell (sites, bonds made or broken, spins and random moves), and the best of those in the main cell. HSE06 then relaxed the best few at the charges that might be stable, with further starts where a carrier might settle on one atom. In the main cell the lowest states' energies add r²SCAN's change from that k-point to a 2×2×2 mesh. Charged cells have Kumagai and Oba's correction (Phys. Rev. B 89, 195205), by our own code, with the static permittivity. Band edges are the perfect crystal's in the same functional, a hybrid's from a coarse mesh plus r²SCAN's change to a fine one, and they aren't shifted to the measured gap. As a check of the size, r²SCAN's lowest structures were relaxed again in the large cell. There is no spin–orbit coupling, dispersion term or vibrational energy. Each run's spin is collinear and fixed. Open shells with no net spin were tried only on dangling bonds in a covalent crystal, or where some moments had turned over by themselves. Holes on separate anions were mostly tried only with parallel spins, so their net spin is undecided.", "known_error": "Against 60 measured levels of pairs, most of them in Si and none a deep one in an oxide, this method's HSE06 missed by 0.09 eV on average and by at most 0.42, so close levels or spins may be in the wrong order, and 14 of the 60 came out metastable or at or beyond a band's edge. Against 18 measured binding energies HSE06 missed by 0.21 eV on average and by at most 0.74, nearly always binding too strongly. Other functionals' values weren't checked against measurements. Levels in wide-gap oxides and nitrides are probably less sure, since they move with the share of exact exchange. The large cell moved about 95% of r²SCAN's levels and bindings by 0.09 eV or less, though it tends to move a layered host's further. Searching 61 defects again, with three times the random moves, found a lower state in HSE06 for 5 of them, by 0.2 to 0.5 eV, and at 7 of 183 stable charges.", "definitions": "The two parts are nearest neighbours of their kinds of site, and an interstitial lies beside its partner or on an atom beside it. A binding energy is the separate parts' energy less the pair's, so it's positive where they attract. At a fixed charge the parts share it in the cheapest way that their counted states allow, which may leave a hole (h⁺) or an electron (e⁻) to the crystal. At a given Fermi level each has its own stable charge, and electrons come and go at that level. A neutral defect is the lowest of its neutral state and its charged ones with their carriers given to the crystal, at the band's edge or self-trapped. Each charge has the lowest sites, shape and spin that were found for it, so a level may join states on unlike sites. Levels are thermodynamic. Stable charges, structures and unlabelled values are HSE06's. A level at or just beyond an edge is of a localised state, and may lie inside the real gap, above all where HSE06's is too narrow. Another functional's values are for the same charges, from its own valence band, and may lie outside its own gap. They're left out where no such state was obtained in it, or its lowest isn't counted. A state isn't counted if a carrier has over 30% of its weight spread on the far half of the atoms, so shallow, hydrogen-like levels are missing, and such a donor or acceptor shows as charged across the gap. Nor is one in which the host breaks down at an extreme charge, by joining its anions with more holes than the parts bring or by further atoms leaving their sites, though most that have a milder charge's shape do count, as do most pairs with v_O at +2. Such states weren't searched in full. A state's energy is its cell's less the perfect cell's, with its electrons exchanged at the valence band's top and no reservoir for its atoms. Its nearest atoms are in Å from its middle. An atom's moment is the spin in its share of the cell, which can be a neighbour's dangling bond's. A small v is a vacancy.", "notes_with_values_in_HSE06_unless_they_name_another_method": ["Some of these results are doubtful; see the notes after them."], "band_gap_eV": {"HSE06": 2.24, "r2SCAN": 1.84}, "binding_energies": {"at_fixed_charge": [{"reaction": "S_P(+1) + v_P(+1) → S_P–v_P(+2)", "binding_eV": {"HSE06": -0.13, "r2SCAN": -0.13, "r2SCAN_in_the_large_cell": -0.13}}, {"reaction": "S_P(+1) + v_P(-1) → S_P–v_P(0)", "binding_eV": {"HSE06": 0.6, "r2SCAN": 0.6, "r2SCAN_in_the_large_cell": 0.6}}, {"reaction": "S_P(+1) + v_P(-2) → S_P–v_P(-1)", "binding_eV": {"HSE06": 1.23}}, {"reaction": "S_P(+1) + v_P(-3) → S_P–v_P(-2)", "doubt": "Undecided, since in HSE06 it would move by +0.8 eV with the rearranged states that aren't counted.", "binding_eV": {"HSE06": 1.18}}], "by_fermi_level_in_HSE06": [{"fermi_level": "the valence band's top", "reaction": "S_P(+1) + v_P(+3) + 2 e⁻ → S_P–v_P(+2)", "binding_eV": {"HSE06": -0.47}}, {"fermi_level": "mid-gap", "reaction": "S_P(+1) + v_P(+1) + 2 e⁻ → S_P–v_P(0)", "binding_eV": {"HSE06": 0.53}}, {"fermi_level": "the conduction band's bottom", "reaction": "S_P(+1) + v_P(-3) → S_P–v_P(-2)", "doubt": "Undecided, since in HSE06 it would move by +0.8 eV with the rearranged states that aren't counted.", "binding_eV": {"HSE06": 1.18}}], "between_neutral_defects_in_HSE06": {"binding_eV": {"HSE06": 1.84}, "with_their_carriers_in_the_crystal": ["S_P(+1)"]}}, "stable_charges_in_HSE06": [2, 0, -1, -2], "charge_transition_levels": [{"transition": "(+2/0)", "above_valence_band_eV": {"HSE06": 0.79, "r2SCAN": 0.51, "r2SCAN_in_the_large_cell": 0.5}, "below_conduction_band_in_HSE06_eV": 1.45}, {"transition": "(0/-1)", "above_valence_band_eV": {"HSE06": 1.48}, "below_conduction_band_in_HSE06_eV": 0.76}, {"transition": "(-1/-2)", "above_valence_band_eV": {"HSE06": 2.09}, "below_conduction_band_in_HSE06_eV": 0.15}], "levels_of_metastable_charges_between": [{"transition": "(+2/+1)", "above_valence_band_eV": {"HSE06": 0.9, "r2SCAN": 0.58}, "below_conduction_band_in_HSE06_eV": 1.33}, {"transition": "(+1/0)", "above_valence_band_eV": {"HSE06": 0.67, "r2SCAN": 0.44}, "below_conduction_band_in_HSE06_eV": 1.57}], "parts_alone": {"S_P": {"stable_charges_in_HSE06": [1], "charge_transition_levels": []}, "v_P": {"stable_charges_in_HSE06": [3, 1, -1, -3], "charge_transition_levels": [{"transition": "(+3/+1)", "above_valence_band_eV": {"HSE06": 0.17, "r2SCAN": -0.11, "r2SCAN_in_the_large_cell": -0.11}, "below_conduction_band_in_HSE06_eV": 2.07}, {"transition": "(+1/-1)", "above_valence_band_eV": {"HSE06": 1.15, "r2SCAN": 0.87, "r2SCAN_in_the_large_cell": 0.87}, "below_conduction_band_in_HSE06_eV": 1.09}, {"transition": "(-1/-3)", "above_valence_band_eV": {"HSE06": 2.08, "r2SCAN": 1.74, "r2SCAN_in_the_large_cell": 1.75}, "below_conduction_band_in_HSE06_eV": 0.16}], "levels_of_metastable_charges_between": [{"transition": "(+3/+2)", "above_valence_band_eV": {"HSE06": 0.25, "r2SCAN": -0.07, "r2SCAN_in_the_large_cell": -0.06}, "below_conduction_band_in_HSE06_eV": 1.98}, {"transition": "(+2/+1)", "above_valence_band_eV": {"HSE06": 0.09, "r2SCAN": -0.16, "r2SCAN_in_the_large_cell": -0.16}, "below_conduction_band_in_HSE06_eV": 2.15}, {"transition": "(+1/0)", "above_valence_band_eV": {"HSE06": 1.31, "r2SCAN": 0.98, "r2SCAN_in_the_large_cell": 0.97}, "below_conduction_band_in_HSE06_eV": 0.93}, {"transition": "(0/-1)", "above_valence_band_eV": {"HSE06": 1.0, "r2SCAN": 0.77, "r2SCAN_in_the_large_cell": 0.76}, "below_conduction_band_in_HSE06_eV": 1.24}, {"transition": "(-1/-2)", "above_valence_band_eV": {"HSE06": 2.12, "r2SCAN": 1.75, "r2SCAN_in_the_large_cell": 1.76}, "below_conduction_band_in_HSE06_eV": 0.12}, {"transition": "(-2/-3)", "above_valence_band_eV": {"HSE06": 2.04, "r2SCAN": 1.73, "r2SCAN_in_the_large_cell": 1.73}, "below_conduction_band_in_HSE06_eV": 0.2}]}}, "states": [{"method": "HSE06, with r²SCAN's change to the finer mesh in its energy", "charge": 4, "stable_for_fermi_levels_eV": null, "net_spin_μB": 0, "structure": "One S lies on a 4-fold site of P, with 4 Ga at 2.31 to 2.52 Å. A 4-fold site of P is empty, 3.89 Å from the S.", "energy_eV": {"HSE06": 611.919}, "of_which_Kumagai_Oba_correction_eV": 1.435}, {"method": "HSE06, with r²SCAN's change to the finer mesh in its energy", "charge": 3, "stable_for_fermi_levels_eV": null, "net_spin_μB": 1, "structure": "One S lies on a 4-fold site of P, with 4 Ga at 2.43 to 2.47 Å. A 4-fold site of P is empty, 3.86 Å from the S. Its largest moments, in μB, are 0.43 on Ga.", "energy_eV": {"HSE06": 611.801}, "of_which_Kumagai_Oba_correction_eV": 0.752}, {"method": "HSE06, with r²SCAN's change to the finer mesh in its energy", "charge": 2, "stable_for_fermi_levels_eV": [0.0, 0.79], "net_spin_μB": 0, "structure": "One S lies on a 4-fold site of P, with 4 Ga at 2.41 to 2.55 Å. A 4-fold site of P is empty, 3.82 Å from the S.", "energy_eV": {"HSE06": 611.464}, "of_which_Kumagai_Oba_correction_eV": 0.294, "nearest_atoms": ["S -1.35 1.35 -0.01", "Ga 0.37 -0.19 1.07", "Ga 2.55 0.01 -1.19", "Ga -2.80 0.00 -1.38", "Ga -0.01 2.80 -1.40", "Ga -2.77 2.77 1.40", "Ga -0.20 -2.88 -1.52", "Ga 2.95 -2.94 1.60"]}, {"method": "HSE06, with r²SCAN's change to the finer mesh in its energy", "charge": 1, "stable_for_fermi_levels_eV": null, "net_spin_μB": 1, "structure": "One S lies on a 4-fold site of P, with 3 Ga at 2.36 to 2.39 Å. One Ga lies between the sites, with 2 P at 2.43 to 2.51 Å and 2 Ga at 2.74 to 3.11 Å. A 4-fold site of Ga is empty, 2.36 Å from the S and 1.02 Å from the Ga. A 4-fold site of P is empty, 3.84 Å from the S and 1.53 Å from the Ga. The two empty sites are 2.36 Å apart. Those two atoms are 3.17 Å apart. Its largest moments, in μB, are 0.21 on Ga, 0.18 on Ga and 0.18 on Ga.", "energy_eV": {"HSE06": 612.369}, "of_which_Kumagai_Oba_correction_eV": 0.046}, {"method": "HSE06, with r²SCAN's change to the finer mesh in its energy", "charge": 0, "stable_for_fermi_levels_eV": [0.79, 1.48], "net_spin_μB": 0, "structure": "One Ga lies between the sites, with 2 P at 2.40 Å and 1 Ga at 2.56 Å. One S lies on a 4-fold site of P, with 3 Ga at 2.36 to 2.37 Å. A 4-fold site of P is empty, 1.80 Å from the Ga and 3.84 Å from the S. A 4-fold site of Ga is empty, 1.14 Å from the Ga and 2.36 Å from the S. The two empty sites are 2.36 Å apart. Those two atoms are 3.44 Å apart. Of the host's other atoms, these have drawn together: Ga–Ga from 3.85 to 2.91 Å.", "energy_eV": {"HSE06": 613.035}, "of_which_Kumagai_Oba_correction_eV": 0, "nearest_atoms": ["Ga 0.59 -0.87 0.59", "S -1.55 0.76 -1.55", "Ga 0.10 2.12 2.16", "Ga 2.16 2.12 0.10", "P 1.19 -1.95 -1.47", "P -1.47 -1.95 1.19", "Ga 2.40 -0.83 2.40", "Ga -0.23 2.14 -2.94", "Ga -2.94 2.14 -0.23", "Ga -2.94 -0.59 -2.94"], "next_state_found": {"method": "HSE06, with r²SCAN's change to the finer mesh in its energy", "higher_by_eV": {"HSE06": 0.17}, "net_spin_μB": 0, "structure": "One S lies on a 4-fold site of P, with 4 Ga at 2.40 to 2.52 Å. A 4-fold site of P is empty, 3.92 Å from the S. Of the host's other atoms, these have drawn together: Ga–Ga from 3.85 to 2.80 Å and Ga–Ga from 3.85 to 2.79 Å."}}, {"method": "HSE06, with r²SCAN's change to the finer mesh in its energy", "charge": -1, "stable_for_fermi_levels_eV": [1.48, 2.09], "net_spin_μB": 1, "structure": "One Ga lies 0.97 Å from a 4-fold site of P, with 3 Ga at 2.47 to 2.73 Å and 2 P at 2.73 to 2.75 Å. One S lies on a 4-fold site of P, with 3 Ga at 2.35 Å. A 4-fold site of Ga is empty, 1.48 Å from the Ga and 2.42 Å from the S. Those two atoms are 3.44 Å apart. Its largest moments, in μB, are 0.21 on Ga, 0.17 on Ga and 0.12 on Ga.", "energy_eV": {"HSE06": 614.517}, "of_which_Kumagai_Oba_correction_eV": 0.155, "nearest_atoms": ["Ga 1.12 -0.09 1.10", "S -1.25 0.75 -1.24", "P -1.00 -1.80 1.50", "P 1.50 -1.81 -0.99", "Ga -2.61 -0.61 -2.60", "Ga -2.63 2.09 0.11", "Ga 0.10 2.10 -2.62", "Ga 2.76 -0.82 2.79", "Ga 2.62 1.89 0.13", "Ga 0.12 1.91 2.67"], "next_state_found": {"method": "HSE06", "higher_by_eV": {"HSE06": 0.42}, "net_spin_μB": 1, "structure": "One S lies on a 4-fold site of P, with 4 Ga at 2.37 to 2.59 Å. A 4-fold site of P is empty, 3.97 Å from the S. Of the host's other atoms, these have drawn together: Ga–Ga from 3.85 to 2.74 Å and Ga–Ga from 3.85 to 2.88 Å. Its largest moments, in μB, are 0.26 on Ga and 0.13 on Ga."}}, {"method": "HSE06, with r²SCAN's change to the finer mesh in its energy", "charge": -2, "stable_for_fermi_levels_eV": [2.09, 2.24], "net_spin_μB": 0, "structure": "One S lies on a 4-fold site of P, with 4 Ga at 2.36 to 2.65 Å. A 4-fold site of P is empty, 3.99 Å from the S. Of the host's other atoms, these have drawn together: Ga–Ga from 3.85 to 2.73 Å and Ga–Ga from 3.85 to 2.73 Å.", "energy_eV": {"HSE06": 616.607}, "of_which_Kumagai_Oba_correction_eV": 0.493, "nearest_atoms": ["S -0.04 -1.41 1.41", "Ga 0.71 0.39 -0.39", "Ga 0.91 2.59 -2.59", "Ga -0.82 0.21 -2.64", "Ga -0.82 2.64 -0.21", "Ga 1.40 -2.73 2.73", "Ga -1.39 -2.70 -0.08", "Ga -1.39 0.08 2.70"], "next_state_found": {"method": "HSE06", "higher_by_eV": {"HSE06": 0.87}, "net_spin_μB": 0, "structure": "One Ga lies between the sites, with 3 P at 2.45 to 2.80 Å and 2 Ga at 2.61 to 2.64 Å. One Ga lies between the sites, with 1 S at 2.29 Å, 2 P at 2.39 to 2.40 Å and 1 Ga at 2.50 Å. One S lies between the sites, with 3 Ga at 2.29 to 2.35 Å. A 4-fold site of P is empty, 1.43 Å from the Ga, 3.51 Å from the Ga and 3.02 Å from the S. A 4-fold site of P is empty, 4.40 Å from the Ga, 1.84 Å from the Ga and 1.08 Å from the S. A 4-fold site of Ga is empty, 1.05 Å from the Ga, 4.74 Å from the Ga and 3.63 Å from the S. A 4-fold site of Ga is empty, 3.39 Å from the Ga, 1.20 Å from the Ga and 2.22 Å from the S."}}], "search": {"charges_tried": [-4, -3, -2, -1, 0, 1, 2, 3, 4, 5, 6], "r2SCAN_relaxations_in_the_small_cell": 498, "r2SCAN_relaxations_in_the_main_cell": 106, "HSE06_relaxations": 29}, "host_crystal": {"lattice": "relaxed in r²SCAN", "primitive_cell_Å": ["2.7255 -2.7255 0.0000", "-2.7255 0.0000 -2.7255", "2.7255 2.7255 0.0000"], "atoms_Å": ["Ga 0.0000 0.0000 0.0000", "P 1.3628 -1.3628 -1.3627"], "static_permittivity_in_r2SCAN_xx_yy_zz": [11.4, 11.4, 11.4], "supercells": {"small": {"atoms": 64, "nearest_image_Å": 10.9}, "main": {"atoms": 216, "nearest_image_Å": 16.4, "matrix": [[-3, -6, -3], [-3, 0, 3], [-3, 0, -3]], "k_point": [0.23, -0.23, -0.25]}, "large": {"atoms": 512, "nearest_image_Å": 21.8}}}, "notes_on_the_results": {"notes_with_values_in_HSE06_unless_they_name_another_method": ["S_P–v_P(0) has more of the host's atoms off their sites than at +4, so its further carriers may be held by the rearranged host as much as by the defect.", "S_P–v_P(-1) is metastable: in r²SCAN the same atoms are 0.49 eV lower as another defect, which isn't counted and wasn't itself searched. There: One Ga lies 0.89 Å from a 4-fold site of P, with 3 Ga at 2.45 to 2.66 Å and 2 P at 2.81 Å. One S lies on a 4-fold site of P, with 3 Ga at 2.35 to 2.36 Å. A 4-fold site of Ga is empty, 1.55 Å from the Ga and 2.42 Å from the S. Those two atoms are 3.47 Å apart. Its largest moments, in μB, are 0.17 on Ga, 0.17 on Ga and 0.11 on Ga.", "S_P–v_P(-1) has more of the host's atoms off their sites than at +4, so its further carriers may be held by the rearranged host as much as by the defect.", "S_P–v_P(-2) is metastable: in r²SCAN the same atoms are 1.82 eV lower as another defect, which isn't counted and wasn't itself searched. There: One Ga lies on a 4-fold site of P, with 3 Ga at 2.37 to 2.38 Å. One S lies on a 4-fold site of P, with 3 Ga at 2.36 Å. A 4-fold site of Ga is empty, 2.30 Å from the Ga and 2.39 Å from the S. Those two atoms are 3.83 Å apart.", "S_P–v_P(-2) is metastable: in HSE06 the same atoms are 0.87 eV lower as another defect, which isn't counted and wasn't itself searched. There: One Ga lies on a 4-fold site of P, with 3 Ga at 2.39 to 2.40 Å. One S lies on a 4-fold site of P, with 3 Ga at 2.35 to 2.36 Å. A 4-fold site of Ga is empty, 2.20 Å from the Ga and 2.39 Å from the S. Those two atoms are 3.76 Å apart.", "In r²SCAN, at some Fermi levels, the atoms of S_P–v_P are lower as another defect of charge -2, which isn't counted. There: One Ga lies on a 4-fold site of P, with 3 Ga at 2.37 to 2.38 Å. One S lies on a 4-fold site of P, with 3 Ga at 2.36 Å. A 4-fold site of Ga is empty, 2.30 Å from the Ga and 2.39 Å from the S. Those two atoms are 3.83 Å apart.", "v_P(-3) is metastable: in r²SCAN the same atoms are 0.50 eV lower as another defect, which isn't counted and wasn't itself searched. There: One Ga lies on a 4-fold site of P, with 3 Ga at 2.39 Å. A 4-fold site of Ga is empty, 2.23 Å from the Ga.", "In r²SCAN, at some Fermi levels, the atoms of v_P are lower as another defect of charge -3, which isn't counted. There: One Ga lies on a 4-fold site of P, with 3 Ga at 2.39 Å. A 4-fold site of Ga is empty, 2.23 Å from the Ga.", "The search of v_P(-3) was cut short, or few of its relaxations ended as this defect, so a lower state may be missing."]}, "run_times": ["search of many r²SCAN relaxations, four at a time, in the small cell, 16 runs (63 to 64 atoms): 739 to 1,562 s each on 16 vCPUs (AMD EPYC).", "r²SCAN relaxation, in the main cell, 108 runs: 4 to 19 s each on one H100.", "HSE06 band edges, in the primitive cell (2 atoms): 6 s on 32 vCPUs (AMD EPYC).", "r²SCAN band edges, in the primitive cell, 2 runs (2 atoms): 5 to 24 s each on 32 vCPUs (AMD EPYC).", "HSE06 relaxation, in the main cell, 30 runs: 10 to 62 s each on one H100.", "r²SCAN single point, in the main cell on 2×2×2 k-points, 30 runs: 7 to 14 s each on one H100.", "r²SCAN single point, in the main cell, 12 runs: 4 to 6 s each on one H100.", "r²SCAN relaxation, in the large cell, 6 runs: 11 to 35 s each on one H100."]}